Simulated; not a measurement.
{"fragment": "SiH4", "formula": "SiH4", "covered_by": "N(CH3)2*, 6 in the cell, or 3.9 a nm²", "face": "TaSi₂(10-12)", "about": "Part of a network of reactions for the thermal atomic layer deposition of TaSi2 on itself. The slab was cut from the crystal at rev-vdW-DF2's lattice (a = 4.800, c = 6.586 Å), and is 7.6 Å thick, with its lowest 52% of atoms held and Si outermost. In rev-vdW-DF2 it had the lowest surface energy of 24 endings of 6 low-index faces that aren't polar, each in its smallest cell, at chemical potentials midway between those of the film's equilibria with its two neighbouring solids. In rev-vdW-DF2's tests of this slab with Cl, CO and an adatom, a finer k-mesh than the energies' moved an energy of adsorption by up to 0.009 eV (0.6%), a wider cell (where the site was the same) by 0.01 eV (0.7%), and more held layers by 0.06 eV (3.8%), where the percentages are of those energies' mean size.", "method": "Plane-wave PAW DFT in our DFT code. rev-vdW-DF2 made the structures and vibrations, from starts that learned potentials proposed, and r²SCAN+rVV10, optB88-vdW and RPBE are single points on those structures. optB88-vdW is close kin to rev-vdW-DF2, so their agreement shows little. RPBE has no dispersion, so it binds large fragments too weakly, to the slab and to each other. A star marks what is adsorbed. Energies are electronic, with no zero-point energy unless they say so. PET-MAD ran with D3 dispersion. The slab is Ta27Si60, with its lowest 45 atoms held, in a cell of 1.53 nm² by 27.5 Å, with a dipole correction. Its k-mesh is 2×2 shifted for structures and 3×3 shifted for energies, which are extrapolated from a Gaussian smearing of 0.2 eV. Each energy had a search for lower electronic states. rev-vdW-DF2's also tested for a magnet, and the other methods have spin only where it found one. In a bond or a structure the slab's atoms are marked (s) and the layer's (l), and z is from the slab's highest atom under the layer alone. Atoms count as bonded within 1.22 times the sum of their covalent radii plus 0.1 Å, and hollows of different stacking aren't told apart. Wavenumbers are with the slab held still, so by the reduced mass the stretch of a bond to one of its atoms is too low, by up to about half where that atom is much the lighter. The layer is held still too, so the stretch of a heavy atom's bond to one of its light atoms can be several times too low. The layer's copies are spectators, and whatever the equation names is added to them. Every structure has that same count, which stay whole on the slab but are arranged anew, and its energy is taken against the layer alone, as its own search arranged it, which needn't be the lowest way. What is added can squeeze the spectators into the rest of a small cell, which can cost more than on a wide face at this coverage. Only a metal atom that is added, bare or in a complex, may bond to spectators, and not if one of its ligands is their like. Any other bond to one counts as another species, and so as another step. Whether such a layer would form, or last at a process's temperature, isn't tested here.", "the_layer_alone_in_rev-vdW-DF2": {"copies_by_their_bonds": {"N to 1 Si and 1 Ta": 3, "N to 1 Si": 3}}, "known_errors": ["Against 9 binding energies of H, O and small molecules on Ru, Rh and Ir, derived from measurements, the mean absolute error was 0.33 eV (29% of the mean size) in rev-vdW-DF2, 0.49 (43%) in r²SCAN+rVV10, 0.33 (29%) in optB88-vdW and 0.29 (25%) in RPBE. In rev-vdW-DF2, all of them were too strong. RPBE's error is mostly that of NH₃ and two alkanes, which it binds too weakly or not at all. In rev-vdW-DF2, 7 differences between them of over 0.2 eV (0.61 on average) were 25% off, and 100% had the right sign. So rev-vdW-DF2 missed our pass mark (0.2 eV and 25%, with differences under 50% off and 85% right in sign). Trends between faces are barely tested. No measured case had a halogen, a precursor or a large ligand, or was on Mo or a compound.", "That check is of clean faces. Among spectators only two values were checked, water's binding among O on Ru and CO's barrier to burning among O on Rh (with 0.44 of a layer, against the measured 0.5), and the mean absolute error was 0.18 eV (20% of the mean size) in rev-vdW-DF2, 0.33 (37%) in r²SCAN+rVV10, 0.18 (21%) in optB88-vdW and 0.27 (30%) in RPBE. These are too few for a pass.", "A lower arrangement may exist. A fragment that is no step's reactant has seldom had such a start.", "Of 161 random states and tops on covered faces, a search twice as long from another seed found one lower by over 0.1 eV for 29 (18%), by 1.12 eV at most, and only a higher one for 25. It found one for 1 of the 2 that had none.", "In 14 random cases with no spin in the narrower cells, VASP's r²SCAN+rVV10 gave the saddles' heights over their two ends within 0.008 eV of this program's on average (1.0% of their mean size), and 0.04 eV at worst."], "search": "The learned potential PET-MAD relaxed 56 starts, and then 32 changes to the lowest. The starts brought the free molecule down onto the layer or into a hole in it, or took its poses from the clean face, so a lower form may lie behind a barrier. One more had DFT's state on the clean face, held while the spectators settled. Some were set aside, as it broke up (3 starts); it bonded to a spectator (2 starts). Another learned potential relaxed the lowest again. DFT relaxed 6 of the proposed structures.", "reaction": "SiH4(g) → SiH4*", "its_energy_eV": {"covered": {"rev-vdW-DF2": -0.24, "r²SCAN+rVV10": -0.36, "optB88-vdW": -0.12, "RPBE": 0.58, "range": "0.94 eV, 289% of their mean size (0.24 eV without RPBE)", "signs": "differ, but only by RPBE's"}, "clean": {"rev-vdW-DF2": -0.81, "r²SCAN+rVV10": -0.91, "optB88-vdW": -0.65, "RPBE": -0.19}}, "rise_from_the_clean_face_eV": {"rev-vdW-DF2": 0.57, "r²SCAN+rVV10": 0.55, "optB88-vdW": 0.53, "RPBE": 0.78, "range": "0.25 eV, 41% of their mean size (0.04 eV without RPBE)", "signs": "agree"}, "entrance": "PET-MAD pressed the molecule through the layer onto the slab and lifted it off in several ways, and DFT relaxed only the highest point of the lowest one or two, with the height of its centre held and springs that keep its bonds from stretching far, which can raise it. A point whose layer then moved by over 0.8 Å is passed over, so the easiest way in may be lower. It lay 6.1 Å from the slab, and at -0.05 eV against the free molecule in rev-vdW-DF2. So no clear barrier over the gas was seen, but the potential may hide one further in. The layer moved by up to 0.3 Å in that relaxation, so a point further in may lie higher.", "in_rev-vdW-DF2": {"bonded": "Si to 1 Si and 2 Ta; H to 1 Ta (×2)", "bonded_on_the_clean_face": "Si to 1 Si and 2 Ta; H to 1 Ta (×2)", "bonds_to_the_slab_Å": {"Si1–Si(s)": [2.61], "Si1–Ta(s)": [2.65, 2.7], "H3–Ta(s)": [1.89], "H5–Ta(s)": [1.86]}, "own_bonds_Å": {"Si1–H2": 1.51, "Si1–H3": 1.71, "Si1–H4": 1.49, "Si1–H5": 1.77}, "bader_charge_e": -0.6, "bader_charges_e": {"Si1": 1.78, "H2": -0.65, "H3": -0.56, "H4": -0.64, "H5": -0.52}, "work_function_eV": {"the_layer_alone": 3.4, "with_it": 3.54}, "wavenumbers_cm-1": "161 197 302 455 481 542 695 731 907 935 1088 1492 1592 2075 2202", "to_the_nearest_spectators_Å": ["H4–H(l) 1.82", "H2–H(l) 2.11", "H5–H(l) 2.19"], "structure_Å": "Si1 0.00 0.00 0.96; H2 0.85 0.54 2.08; H3 -0.54 1.56 0.51; H4 -1.25 -0.35 1.68; H5 1.02 -1.45 0.95; Ta(s) -0.26 1.30 -1.34; Ta(s) 1.12 -1.61 -0.90; Si(s) 2.13 0.74 -0.36; H(l) -2.41 -1.18 2.82; H(l) 2.00 2.25 2.56; H(l) 2.64 -1.98 2.32"}, "doubts": ["Some of these results are doubtful; see the notes after them."], "notes_on_the_results": {"doubts": ["In rev-vdW-DF2 2 of 4 starts of SiH4* on the clean face didn't stay as they were. The lowest of those became SiH3* + H*, 0.23 eV above the given state, which may be short-lived."]}, "run_times": ["a search for a fragment's layers with the learned potential PET-MAD (195 atoms): 5,855 s on 16 vCPUs (Intel Xeon).", "anneals by molecular dynamics, and relaxations with a learned potential, and not DFT (141 atoms): 106 s on one shared H100.", "relaxations with a learned potential, and not DFT, 2 runs (141 to 146 atoms): 1 s each on one shared H100.", "rev-vdW-DF2 relaxation of a slab in our DFT code, 11 runs (141 to 146 atoms): 185 to 1,012 s each on 16 vCPUs (AMD EPYC, Intel Xeon).", "rev-vdW-DF2 single point on a slab in our DFT code, with a search for lower electronic states, 6 runs (141 to 146 atoms): 49 to 1,260 s each on 16 vCPUs (AMD EPYC, Intel Xeon).", "a search for a fragment's poses with the learned potential PET-MAD (92 atoms): 251 s on 16 vCPUs (AMD EPYC).", "a search for a fragment's poses among spectators with the learned potential PET-MAD (146 atoms): 1,217 s on 16 vCPUs (Intel Xeon).", "a search for spectators' places around a held fragment with the learned potential PET-MAD (146 atoms): 392 s on 16 vCPUs (Intel Xeon).", "r²SCAN+rVV10 single point on a slab in our DFT code, with a search for lower electronic states, 3 runs (141 to 146 atoms): 226 to 386 s each on 16 vCPUs (AMD EPYC, Intel Xeon).", "optB88-vdW single point on a slab in our DFT code, with a search for lower electronic states, 3 runs (141 to 146 atoms): 85 to 134 s each on 16 vCPUs (AMD EPYC).", "RPBE single point on a slab in our DFT code, with a search for lower electronic states, 3 runs (141 to 146 atoms): 68 to 222 s each on 16 vCPUs (AMD EPYC, Intel Xeon).", "rev-vdW-DF2 force constants of an adsorbate by finite differences in our DFT code (146 atoms): 610 s on 16 vCPUs (AMD EPYC).", "rev-vdW-DF2 relaxation with a molecule's height held in our DFT code, with the learned potential PET-MAD choosing the steps, 2 runs (146 atoms): 110 to 644 s each on 16 vCPUs (AMD EPYC, Intel Xeon)."]}